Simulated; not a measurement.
{"formula": "Co5RhO8", "space_group": "R-3m", "property": "lattice thermal conductivity", "of": {"temperature_K": 600}, "method": {"name": "the phonons' Boltzmann equation with three-phonon, four-phonon and isotope scattering but none by spins, and wave-like tunnelling between branches, on forces from r²SCAN+U", "program": "The DFT code, phono3py 4.13 and FourPhonon 1.3, with our own scripts for the force constants", "known_error": "In our test of r²SCAN near 300 K on 44 crystals that are bonded in three dimensions, it lay typically 13% above single crystals' measured values and 50% above polycrystals', and one in ten was off by a factor of 2. None of those was a metal or a magnet, or held hydrogen."}, "notes": ["Co and Rh are ordered here on sites with like surroundings, over which a real sample may mix them at random. The conductivity is the ordered model's. Scattering by disorder is left out, so the disordered alloy's may be several times lower, above all where it mixes unlike masses.", "The conductivity is a mean over directions, for the perfect lattice as it is at 0 K, whether or not that survives to this temperature.", "The force constants were fitted to the forces in 46 randomly displaced supercells, with Born charges found by perturbation theory with PBEsol+U, on the crystal as relaxed in that, with a U of 3.32 eV on Co.", "The forces are those of the antiferromagnetic state that was calculated, at 0 K. Heat that the spins carry is left out, and so is their scattering of phonons. That scattering would lower the lattice's part, above all where the spins are disordered. In our test at 300 K, MnF₂, MnO and MnTe, and NiO and Fe₂O₃ with a U, came out at 0.7 to 1.4 times their measured conductivities, but Cr₂O₃ at 3.4 times.", "The strongest bonds set the cubic forces' share, which says little of a loosely held atom.", "The carriers' medians are weighted by the heat that each mode carries, and that of the free path needn't be the product of the other two. These medians follow whichever modes still carry the heat, so more scattering can raise them.", "Branches are counted from the lowest at each wavevector.", "The phonons' mesh has 729 wavevectors, and a listed mode's share of the heat is that of all its equivalent wavevectors together. The modes nearest Γ also stand for the longer waves that the mesh misses, so their shares, and those of the lowest frequencies, depend on the mesh.", "Tunnelling between branches is in the conductivity, and is left out of the shares of the heat and of the medians.", "An element's sites are numbered in the order in which the structure lists them.", "The heat capacity and the diffusivity too are the vibrations' alone.", "Wavevectors q are in the reciprocal axes of the conventional cell.", "The remaining notes are on the crystal's structure and ground state.", "In our tests on oxides, the gap in r²SCAN with a U missed measured ones by 0.5 eV on average, and was about as often too wide as too narrow.", "r²SCAN+U can choose the wrong magnetic order, or give one to a crystal that really has none."], "structure": {"cell": {"a": 5.742, "c": 14.481}, "sites": [["Co", "6c", 0, 0, 0.3736], ["Co", "9d", 0.5, 0, 0.5], ["Rh", "3a", 0, 0, 0], ["O", "6c", 0, 0, 0.2366], ["O", "18h", 0.152, 0.848, 0.0929]], "relaxed_in": "r²SCAN+U (U = 2.3 eV on Co)", "starting_structure": "a guess, made by putting other elements into another crystal's structure, and relaxing or resizing it with learned potentials"}, "values": {"conductivity_W_per_m_K": 24, "conductivity_by_axis_W_per_m_K": {"a": 23, "b": 23, "c": 27}, "isotopically_pure_conductivity_W_per_m_K": 24, "conductivity_in_100_nm_grains_W_per_m_K": 13, "conductivity_by_axis_within_one_100_nm_grain_W_per_m_K": {"a": 13, "b": 13, "c": 15}, "frequency_below_which_heat_is_carried_in_100_nm_grains_cm-1": {"50%": 123, "90%": 302}, "percent_of_heat_by_the_lowest_three_branches_in_100_nm_grains": 68, "lattice_thermal_diffusivity_mm2_per_s": 6.3, "isochoric_heat_capacity_MJ_per_m3_K": 3.82, "heat_carriers": {"median_free_path_nm": 77, "median_speed_km_per_s": 3.8, "median_lifetime_ps": 17, "percent_of_heat_capacity_that_carries_half_the_heat": 1.0}, "frequency_below_which_heat_is_carried_cm-1": {"50%": 95, "90%": 251}, "percent_of_heat_by_frequency_cm-1": {"0 to 50": 15, "50 to 100": 36, "100 to 150": 29, "150 to 200": 5, "200 to 250": 5, "250 to 300": 4, "300 to 350": 3, "over 350": 3}, "percent_of_heat_by_branch": {"1": 24, "2": 33, "3": 24, "4": 1, "5": 2, "6": 1, "7 to 42": 15}, "modes_that_carry_the_most_heat": [{"branch": 3, "at": "q = (1/9, 0, 0)", "equivalent_wavevectors": 6, "frequency_cm-1": 52, "speed_km_per_s": 7.0, "lifetime_ps": 50, "percent_of_heat": 4.3}, {"branch": 1, "at": "q = (1/9, 0, 0)", "equivalent_wavevectors": 6, "frequency_cm-1": 25, "speed_km_per_s": 3.5, "lifetime_ps": 140, "percent_of_heat": 3.1}, {"branch": 2, "at": "q = (1/9, 0, 0)", "equivalent_wavevectors": 6, "frequency_cm-1": 28, "speed_km_per_s": 3.8, "lifetime_ps": 100, "percent_of_heat": 2.7}, {"branch": 3, "at": "q = (1/9, 0, 1/3)", "equivalent_wavevectors": 6, "frequency_cm-1": 77, "speed_km_per_s": 7.0, "lifetime_ps": 31, "percent_of_heat": 2.5}, {"branch": 3, "at": "q = (0, 1/9, 1/3)", "equivalent_wavevectors": 6, "frequency_cm-1": 74, "speed_km_per_s": 6.9, "lifetime_ps": 28, "percent_of_heat": 2.2}, {"branch": 3, "at": "q = (0, 0, 1/3)", "equivalent_wavevectors": 2, "frequency_cm-1": 59, "speed_km_per_s": 7.6, "lifetime_ps": 51, "percent_of_heat": 2.1}, {"branch": 2, "at": "q = (1/9, 0, 1/3)", "equivalent_wavevectors": 6, "frequency_cm-1": 43, "speed_km_per_s": 4.0, "lifetime_ps": 74, "percent_of_heat": 2.0}, {"branch": 2, "at": "q = (0, 1/9, 1/3)", "equivalent_wavevectors": 6, "frequency_cm-1": 43, "speed_km_per_s": 4.0, "lifetime_ps": 72, "percent_of_heat": 1.9}], "heat_capacity_weighted_anharmonic_linewidth_percent_of_frequency": 0.88, "cubic_forces_at_classical_thermal_displacements_percent_of_harmonic": 20, "four_phonon_percent_of_heat_carrying_phonons_scattering": 7, "tunnelling_percent_of_conductivity": 2}, "ground_state": {"method": "r²SCAN+U", "program": "dft", "energy_above_hull_meV_per_atom": 3, "magnetic_order": "antiferromagnetic"}, "notes_on_the_results": {"notes": ["The conductivity would be 8% higher without four-phonon scattering, and unchanged in the relaxation-time approximation.", "Our own correction for the longest sound waves, which phono3py's mesh samples poorly, gives 11% of the conductivity.", "The grains' walls are taken to scatter every phonon. The conductivity in grains includes 0.43 W/(m K) of tunnelling, which was calculated again with the walls' scattering added to the modes' widths. The values by axis within one grain include tunnelling.", "By the fitted force constants, the lowest optical mode at Γ is 191 cm⁻¹, moving the atoms mostly along c, with 92% of its kinetic energy on Co (92% on Co1); and the lowest mode of the waves that double the cell, at q = (1/2, 0, 1/2), is 102 cm⁻¹, moving the atoms mostly along c, with 48% of its kinetic energy on Co (29% on Co2 and 18% on Co1), 28% on Rh and 25% on O (20% on O2). A mode can be low because its atoms are heavy, so these shares needn't show which atom is held most loosely.", "A separate calculation of its harmonic spectrum, by frozen waves, found no imaginary mode at its own wavevectors."]}, "run_times": {"this_property": ["Drawing of randomly displaced supercells: 2 s on 4 vCPUs (AMD EPYC).", "r²SCAN+U single point, 50 runs (spin-polarised): from 3.6 min (112 atoms, 2×2×2 k-mesh) to 30 min (140 atoms, 12 k-points) on 16 vCPUs, summing to 8.0 h.", "PBEsol+U single point, 2 runs (28 atoms, 32 k-points, spin-polarised): 24 to 31 s each on 4 vCPUs (Intel Xeon).", "PBEsol+U single point (28 atoms, 196 k-points, spin-polarised): 24 s on 16 vCPUs (Intel Xeon).", "PBEsol+U search for the lowest filling of the orbitals (28 atoms, 16 k-points, spin-polarised, light settings): 4.4 min on 4 vCPUs (Intel Xeon).", "PBEsol+U relaxation (28 atoms, 32 k-points, spin-polarised, 5 steps): 9 s on 16 vCPUs (AMD EPYC).", "PBEsol+U single point with band energies, 2 runs (28 atoms, 196 k-points, spin-polarised): 29 s (bands at 23 k-points) and 50 s (bands at 47 k-points) on 16 vCPUs (Intel Xeon).", "PBEsol+U DFPT permittivity and Born charges with their ground state (28 atoms, 108 k-points, further k-points of its own for the field's response, spin-polarised): 4.6 min on 16 vCPUs (Intel Xeon).", "phono3py and FourPhonon, phonon Boltzmann transport with three-phonon scattering and randomly sampled four-phonon processes, after a fit of force constants to given forces (14 atoms, 729 three-phonon q-points): 4.7 min on 16 vCPUs (AMD EPYC).", "Together these used 131 vCPU-hours."]}}